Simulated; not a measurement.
{"formula": "Na3SrB5O10", "space_group": "P-1", "property": "relaxed structure and formation energy", "method": {"name": "r²SCAN", "program": "dft", "known_error": "On oxides and halides in our tests, it missed measured formation enthalpies by 0.07 eV per atom and volumes by 1% on average. Its competing phases and elements may have used any of our builds. Put on one zero, their energies agreed within 0.13 meV per atom in nine of ten, but about one magnetic run in fifty ended in another state."}, "notes": ["A learned potential took the relaxation's first steps, and DFT finished it. No distortion of lower symmetry was looked for, except any that an order of spins or orbitals brings, so the crystal may be unstable against one.", "The hull is built from a list of measured and predicted phases of these elements, in the same method. Most of those were relaxed by a learned potential and then loosely by DFT, which in a few left the potential's cell as it was.", "A label such as Na1 counts that element's sites, in the structure's order.", "The formation energy is relative to bcc Na, fcc Sr (ferromagnetic in r²SCAN, unlike the real metal; the moments lower that metal by about 8 meV per Sr atom), α-rhombohedral B and O₂ molecules.", "Our list of phases has no other structure of this formula, so none was compared.", "The gap in r²SCAN is typically 20 to 30% too narrow, by our tests."], "values": {"formation_energy_eV_per_atom": -2.615, "energy_above_hull_meV_per_atom": 0, "cohesive_energy_eV_per_atom": 6.0, "band_gap_eV": 5.25, "gap_is_direct": false, "least_direct_gap_eV": 5.37, "density_g_per_cm3": 2.78, "volume_Å3_per_atom": 11.66, "magnetic_order": "none", "dimensions_of_bonding": 3, "is_polar": false, "nearest_neighbours_Å": {"B–O": 1.32, "Na–O": 2.24, "Sr–O": 2.46}, "neighbours": {"Na1": "7 O at 2.34 to 2.99 Å [1 more O at 3.39 Å]", "Na2": "6 O (5 at 2.26 to 2.63 and 1 at 3.20 Å) [2 more O at 3.30 to 3.33 Å]", "Na3": "6 O at 2.24 to 2.70 Å", "Sr": "8 O at 2.46 to 2.78 Å", "B1, B2, B4 and B5": "3 O at 1.32 to 1.42 Å", "B3": "4 O (1 at 1.45, 2 at 1.47 and 1 at 1.48 Å)", "O1": "1 B at 1.33 Å, 3 Na (1 at 2.43, 1 at 2.55 and 1 at 2.99 Å) and 2 Sr at 2.62 and 2.70 Å", "O2": "1 B at 1.33 Å, 3 Na (1 at 2.40, 1 at 2.45 and 1 at 2.59 Å) and 1 Sr at 2.71 Å", "O3 and O9": "2 B at 1.38 to 1.47 Å (124 to 126° apart) and 2 Na (1 at 2.33 to 2.34 and 1 at 2.63 to 2.70 Å)", "O4 and O8": "2 B at 1.39 to 1.48 Å (125° apart), 1 Na at 2.40 to 2.41 Å and 1 Sr at 2.59 to 2.78 Å", "O5": "2 B at 1.40 Å (122° apart) and 2 Na at 2.43 and 2.54 Å", "O6": "2 B at 1.42 Å (122° apart), 1 Sr at 2.62 Å and 1 Na at 3.20 Å", "O7": "1 B at 1.33 Å, 2 Na at 2.26 and 2.68 Å and 1 Sr at 2.48 Å", "O10": "1 B at 1.32 Å, 2 Na at 2.24 and 2.29 Å and 1 Sr at 2.46 Å"}, "shortest_distances_of_other_pairs_Å": {"Na–B": 2.76, "Sr–B": 2.93, "Na–Na": 3.18, "Na–Sr": 3.25}, "lowest_mixture_of_other_formulas": [{"formula": "NaBO2", "space_group": "R-3c", "share_of_atoms": 0.632, "formation_energy_eV_per_atom": -2.435, "structure_is_from": "the Materials Project"}, {"formula": "SrB2O4", "space_group": "P2_1/c", "share_of_atoms": 0.368, "formation_energy_eV_per_atom": -2.923, "structure_is_by_analogy": true}], "energy_above_that_mixture_meV_per_atom": 0}, "measured": ["Measured at 250 K: a = 7.279 Å, b = 7.601 Å, c = 9.735 Å, α = 81.09°, β = 70.57° and γ = 61.67° (Wu et al., Acta Crystallographica C, 2008; COD 2016663). The relaxed volume is 0.9% smaller. In the measured cell, the relaxed fractional coordinates put every atom within 0.06 Å of its measured place.", "Measured: volume 11.75 Å³/atom (200 K, diffraction).", "Measured: volume 11.83 Å³/atom (293 K, diffraction)."], "structure": {"cell": {"a": 7.265, "b": 7.565, "c": 9.702, "alpha": 80.89, "beta": 70.58, "gamma": 61.78}, "sites": [["Na", "2i", 0.1526, 0.4959, 0.3359], ["Na", "2i", 0.2058, 0.2822, 0.9479], ["Na", "2i", 0.2777, 0.0161, 0.6147], ["Sr", "2i", 0.213, 0.9475, 0.2751], ["B", "2i", 0.139, 0.6763, 0.5802], ["B", "2i", 0.1603, 0.7496, 0.046], ["B", "2i", 0.3032, 0.6261, 0.7865], ["B", "2i", 0.3874, 0.335, 0.636], ["B", "2i", 0.4919, 0.7713, 0.8774], ["O", "2i", 0.0127, 0.7944, 0.4981], ["O", "2i", 0.0212, 0.7781, 0.1799], ["O", "2i", 0.1579, 0.6512, 0.9376], ["O", "2i", 0.1708, 0.7504, 0.6876], ["O", "2i", 0.2341, 0.4675, 0.564], ["O", "2i", 0.3205, 0.8195, 0.0108], ["O", "2i", 0.3348, 0.1995, 0.1427], ["O", "2i", 0.4091, 0.4122, 0.7479], ["O", "2i", 0.4706, 0.6883, 0.7697], ["O", "2i", 0.4945, 0.8573, 0.3959]], "relaxed_in": "r²SCAN", "before_relaxation": {"source": "a measured one from the Crystallography Open Database", "space_group": "P-1", "cell": {"a": 7.279, "b": 7.601, "c": 9.735, "alpha": 81.09, "beta": 70.57, "gamma": 61.67}, "sites": [["Na", "2i", 0.1557, 0.4947, 0.3367], ["Na", "2i", 0.21, 0.2745, 0.951], ["Na", "2i", 0.2799, 0.0146, 0.6148], ["Sr", "2i", 0.2138, 0.946, 0.2751], ["B", "2i", 0.1393, 0.6766, 0.5818], ["B", "2i", 0.1562, 0.751, 0.0474], ["B", "2i", 0.3019, 0.6277, 0.7872], ["B", "2i", 0.3865, 0.3369, 0.6374], ["B", "2i", 0.4899, 0.7739, 0.8788], ["O", "2i", 0.013, 0.7946, 0.5], ["O", "2i", 0.0225, 0.7795, 0.1816], ["O", "2i", 0.1567, 0.6536, 0.9387], ["O", "2i", 0.1678, 0.7515, 0.6905], ["O", "2i", 0.2353, 0.4693, 0.5646], ["O", "2i", 0.3165, 0.8224, 0.0118], ["O", "2i", 0.3399, 0.1937, 0.1436], ["O", "2i", 0.407, 0.4138, 0.7495], ["O", "2i", 0.4697, 0.688, 0.7716], ["O", "2i", 0.4957, 0.8546, 0.3954]]}}, "notes_on_the_results": {"notes": ["Through its 7 O, Na1 shares a face with 1 Na, edges with 1 Na, 2 Sr and 3 B, and corners with 4 Na, 2 Sr and 4 B. Through its 6 O, Na2 shares edges with 1 Na, 1 Sr and 2 B, and corners with 3 Na (Na–O–Na 99 to 115°), 2 Sr and 6 B. Through its 6 O, Na3 shares a face with 1 Sr, edges with 2 Na, 1 Sr and 1 B, and corners with 3 Na (Na–O–Na 97 to 114°), 1 Sr and 6 B. Through its 8 O, Sr shares a face with 1 Na, edges with 4 Na, 1 Sr and 3 B, and corners with 5 Na and 5 B. Through its 3 to 4 O, each B shares edges with 0 to 2 Na and 0 to 1 Sr, and corners with 2 to 5 Na, 0 to 2 Sr and 2 to 4 B (B–O–B 122 to 126°).", "The SrB₂O₄ in the mixture lies 7 meV per atom below a measured form, which is in space group Pbcn (COD 2004652).", "The relaxed crystal is itself among the listed phases, one from the Materials Project, and the Materials Project or the COD lists a sample in its space group.", "No moments survive from a start with parallel spins.", "The band gap is indirect, from the zone-boundary point k = (0, 0.5, 0.5) to Γ. The least direct gap lies at Γ. Here k is in the reciprocal axes of the conventional cell."]}, "run_times": {"relaxation_and_ground_state": ["The learned potential PET-MAD, first guess at the structure, which DFT may not use (38 atoms): 31 s on 4 vCPUs (Intel Xeon).", "r²SCAN single point, 2 runs (38 atoms): 13 s (24 k-points, spin-polarised) and 22 s (100 k-points) on 16 vCPUs (AMD EPYC).", "r²SCAN relaxation (38 atoms, 24 k-points, 7 steps): 15 s on 16 vCPUs (AMD EPYC).", "r²SCAN single point with band energies, 2 runs (38 atoms, 24 k-points): 15 s (bands at 29 k-points) and 22 s (bands at 105 k-points) on 16 vCPUs (AMD EPYC).", "Together these used 25 vCPU-minutes."]}}